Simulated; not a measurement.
{"formula": "LiMoF4", "space_group": "P2_1/c", "property": "refractive index and optical absorption", "method": {"name": "r²SCAN+U by independent particles, moved to HSE06's gap, without excitons, local fields, phonons or spin–orbit coupling", "program": "dft", "known_error": "We have no test on magnets, and in our tests on 54 other crystals with direct gaps over 1.2 eV, it missed the refractive index measured below the gap by 3% on average."}, "notes": ["In a magnet one shift for all transitions is crude, and those within an ion's own shell, which colour many such crystals, are missing.", "The onsets share the error of HSE06's gap. In our one test on a magnet of a 4d or 5d metal HSE06's gap was about 2 eV wider than the measured one, and in 44 magnetic insulators of 3d metals it missed by 0.7 eV on average.", "Coordinates of k are in the reciprocal axes of the conventional cell.", "The remaining notes are on the crystal's structure and ground state.", "The gap in r²SCAN+U may be too narrow, but a U on Mo or W can also open a gap in a crystal that is really a metal.", "r²SCAN+U can choose the wrong magnetic order, or give one to a crystal that really has none."], "values": {"refractive_index_at_long_wavelengths": 1.6, "electronic_permittivity": 2.55, "refractive_index_at_589_nm": 1.62, "refractive_index_at_589_nm_by_polarisation": {"at 27° from c": 1.6, "along b": 1.61, "at 50° from a": 1.64}, "birefringence_at_long_wavelengths": 0.043, "birefringence_at_589_nm": 0.044, "abbe_number": 48, "onset_of_direct_absorption_at_1_per_μm_eV": 4.5, "onset_above_band_gap_eV": 0.51, "onset_of_direct_absorption_at_10_per_μm_eV": 5.21, "direct_absorption_at_589_nm_per_μm": 0, "efficiency_of_an_ideal_solar_cell_0.5_μm_thick_by_direct_absorption_percent": 0.0}, "structure": {"cell": {"a": 5.63, "b": 4.789, "c": 5.815, "beta": 113.26}, "sites": [["Li", "2a", 0, 0, 0], ["Mo", "2d", 0.5, 0, 0.5], ["F", "4e", 0.1631, 0.2165, 0.3411], ["F", "4e", 0.3389, 0.7029, 0.6555]], "relaxed_in": "r²SCAN+U (U = 2.7 eV on Mo)", "starting_structure": "a calculated one from the Alexandria database"}, "ground_state": {"method": "r²SCAN+U", "program": "dft", "energy_above_hull_meV_per_atom": 15, "magnetic_order": "antiferromagnetic"}, "notes_on_the_results": {"notes": ["Every transition is moved down by 0.22 eV, which makes the least direct gap 4.06 eV, as in HSE06. The band gap in HSE06 is 3.99 eV, and without phonons nothing is absorbed between the two.", "The transition across r²SCAN+U's least direct gap, at the zone-boundary point k = (0.5, 0, 0), is forbidden or nearly so: its Kane energy 2|p|²/m is under 0.01 eV. No transition at that point up to 3.0 eV higher has a mean Kane energy of 1 eV.", "Direct absorption that is under 1 per μm, but can still matter in a thick piece, begins at the least direct gap of 4.06 eV.", "Some polarisation reaches 1 per μm at 4.16 eV, and at 6.79 eV all of them do, a spread of 2.63 eV. The first polarisation lies at 3° from c and the last at 8° from a, 72° apart. In between, the strongest absorption falls back to 1.0 per μm, at 5.67 eV.", "Up to 11 eV, the mean ε₂, smoothed by 0.1 eV, has peaks of 0.44 at 5.3 eV, 1.8 at 7.8 eV and 4.4 at 9.7 eV."]}, "run_times": {"this_property": ["HSE06 single point with band energies (12 atoms, 36 k-points, bands at 8 k-points, spin-polarised): 12 s on 16 vCPUs (AMD EPYC).", "PBEsol+U single point (12 atoms, 3×3×3 k-mesh, spin-polarised): 8 s on 4 vCPUs (Intel Xeon).", "HSE06 single point (12 atoms, 36 k-points, spin-polarised): 18 s on 16 vCPUs (Intel Xeon).", "r²SCAN+U single point with independent-particle optics (12 atoms, 256 k-points, 64-point k-mesh for the optics, 89 bands, k·p interpolation between the k-points, spin-polarised): 44 s on 16 vCPUs (Intel Xeon).", "r²SCAN+U single point with independent-particle optics (12 atoms, 256 k-points, 1 k-point for the optics, 31 empty bands, spin-polarised): 16 s on 16 vCPUs (AMD EPYC).", "Together these used 25 vCPU-minutes."]}}